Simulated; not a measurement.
{"formula": "Ta6RhPt", "space_group": "Pm-3", "property": "optical response and colour of a metal", "method": {"name": "r²SCAN", "program": "dft", "known_error": "In our tests on 21 metals, its reflectance near 633 nm missed the measured one by 4 percentage points in the median, but by 19 to 28 in copper, TiN and AuAl₂, and in an earlier test by 38 in VN."}, "notes": ["The spectrum is that of independent particles, without local fields or spin–orbit coupling. The free electrons' damping isn't calculated, but taken as 0.1 eV. The transitions between bands are smeared by 0.1 eV, and their lifetimes, which would smooth peaks and dips, are left out.", "A reflectance is a flat surface's at normal incidence, and the colour is that of its mirror reflection in daylight. They and ε are means over polarisations. The film is free-standing and has that mean ε, and the sunlight is AM1.5G. The sphere is far smaller than the wavelength, and a value for a range is a mean over photon energy.", "The lowest plasmon is taken as the first energy at which ε₁ rises through zero with an ε₂ under 2, or under 5 if that zero is sharp. The strongest peak of energy loss can lie far higher. Over 8 eV ε₁ often grazes zero, so the plasmon can be many eV wide, and another zero could have counted. Its energy hasn't been tested against measurement."], "values": {"unscreened_plasma_energy_of_free_electrons_eV": 2.95, "lowest_plasmon_eV": 22.82, "interband_onset_eV": null, "reflectance_percent": {"450 nm": 70, "550 nm": 63, "633 nm": 63, "650 nm": 63}, "permittivity_at_633_nm": {"ε1": 1.3, "ε2": 38}, "interband_ε2": {"0.5 eV": 93, "0.75 eV": 66, "1 eV": 48, "1.25 eV": 43, "1.5 eV": 42, "2 eV": 37, "3 eV": 16, "5 eV": 10}, "colour_CIELAB": {"L*": 84, "a*": 0, "b*": -4, "C*": 4}, "sunlight_absorbed_by_an_opaque_piece_percent": 35, "daylight_through_a_10_nm_film_percent": 11, "absorption_of_a_small_sphere_in_water_um2_per_um3": {"400 to 700 nm": 9.1, "700 to 1350 nm": 3.1}, "mean_interband_ε2_from_800_to_2500_nm": 55}, "structure": {"cell": {"a": 5.15}, "sites": [["Ta", "6f", 0.2493, 0, 0.5], ["Rh", "1a", 0, 0, 0], ["Pt", "1b", 0.5, 0.5, 0.5]], "relaxed_in": "r²SCAN", "starting_structure": "a calculated one from the Open Quantum Materials Database"}, "ground_state": {"method": "r²SCAN", "program": "dft", "energy_above_hull_meV_per_atom": 0, "magnetic_order": "none"}, "notes_on_the_results": {"notes": ["The mean ε₁ first rises through zero at 0.56 eV, but with an ε₂ of 90 that is too damped to count as a plasmon. The lowest zero that is sharp, or has little loss, is the plasmon at 22.82 eV.", "Up to 8 eV, the mean ε₂ of the transitions between bands has a local peak of 11 at 5.8 eV. It is already over 1 at 0.3 eV, the lowest energy that is looked at, so no onset is given. A clear window, in which it stays under 1 just above the plasmon, is looked for only where the plasmon lies under 5 eV.", "Between 0.5 and 5 eV, a small sphere of it in water absorbs with its most prominent peak at 4.60 eV, where its cross-section for each volume is 51 μm² per μm³ and ε is −0.46 + 8.6i. The sphere's plasmon needs ε₁ near −3.5 and a small ε₂."]}, "run_times": {"this_property": ["r²SCAN single point with independent-particle optics (8 atoms, 432 k-points, 139 bands, k·p interpolation between the k-points): 50 s on 4 vCPUs (AMD EPYC)."]}}